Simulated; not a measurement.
{"formula": "BaNb2O6", "space_group": "C222_1", "property": "Seebeck coefficient against doping and temperature", "of": {"carriers": "holes"}, "method": {"name": "Boltzmann equation at a constant relaxation time, on r²SCAN's bands with spin–orbit coupling", "program": "The DFT code and BoltzTraP2 26.3.1", "known_error": "In our only tests with gaps over 1 eV in r²SCAN, on three oxides and TiCoSb, whose gaps reach 2.2 eV, it fell short of all 14 measured coefficients, typically by a third. Our checks add no k-points between the lines that a note describes, so a value can occasionally be off by several times what they show, above all where many bands cross near an edge, as in a supercell."}, "notes": ["Each mass is that of one parabolic band with as many holes and the same conductivity or Seebeck coefficient.", "The values without an axis are for grains of all orientations side by side.", "While one sign of carrier conducts, the coefficient depends on how the relaxation time changes with energy, and not on its length. The second set of values has scattering in proportion to the density of states, which in doped crystals missed measurements by more, nearly always falling short, and sometimes had the wrong sign.", "Doping only moves the Fermi level in the static crystal's bands, which is crude at 10²¹ per cm³. Phonon drag and polarons are left out, and whether the crystal can be so doped or so heated isn't calculated.", "The remaining notes are on the crystal's structure and ground state.", "A real form can lie above another if it is made at high pressure or temperature. DFT can also misrank two forms, as r²SCAN puts rutile above anatase, and hcp Co above bcc.", "In a wide-gap oxide of Ti, V, Nb, Ta, Mo or W, the gap in r²SCAN is typically 0 to 15% below the measured edge of absorption, by our tests."], "caution": "Some of these results are doubtful; see the notes after them.", "values": {"net_doping_per_cm3": [1e+18, 1e+19, 1e+20, 1e+21], "seebeck_coefficient_microvolt_per_K": {"300 K": [718, 520, 323, 138], "600 K": [786, 587, 389, 193], "900 K": [824, 626, 428, 231]}, "seebeck_coefficient_with_scattering_by_density_of_states_microvolt_per_K": {"300 K": [669, 470, 273, 93], "600 K": [752, 554, 356, 164], "900 K": [797, 599, 400, 205]}, "seebeck_coefficient_by_axis_microvolt_per_K": {"a": {"300 K": [741, 542, 346, 157], "600 K": [796, 598, 400, 200], "900 K": [828, 630, 431, 233]}, "b": {"300 K": [692, 494, 296, 107], "600 K": [784, 586, 388, 200], "900 K": [859, 660, 463, 274]}, "c": {"300 K": [702, 504, 307, 121], "600 K": [772, 573, 375, 179], "900 K": [808, 609, 411, 213]}}, "conductivity_over_relaxation_time_1e18_per_ohm_m_s": {"300 K": [0.0045, 0.045, 0.44, 3.7], "600 K": [0.0029, 0.029, 0.28, 2.6], "900 K": [0.0021, 0.021, 0.21, 2.0]}, "conductivity_over_relaxation_time_by_axis_1e18_per_ohm_m_s": {"a": {"300 K": [0.0061, 0.061, 0.61, 5.7], "600 K": [0.0045, 0.045, 0.44, 4.1], "900 K": [0.0034, 0.034, 0.34, 3.2]}, "b": {"300 K": [0.0017, 0.017, 0.16, 1.2], "600 K": [0.00091, 0.0091, 0.09, 0.77], "900 K": [0.00073, 0.0073, 0.072, 0.68]}, "c": {"300 K": [0.0058, 0.058, 0.56, 4.3], "600 K": [0.0033, 0.033, 0.32, 2.8], "900 K": [0.0022, 0.022, 0.22, 2.0]}}, "fermi_level_below_the_valence_band_top_eV": {"300 K": [-0.16, -0.1, -0.04, 0.03], "600 K": [-0.38, -0.26, -0.14, -0.01], "900 K": [-0.62, -0.44, -0.26, -0.07]}, "conductivity_mass_in_electron_masses": {"300 K": [6.2, 6.2, 6.3, 7.6], "600 K": [9.8, 9.8, 9.9, 11], "900 K": [13, 13, 13, 14]}, "seebeck_mass_in_electron_masses": {"300 K": [5.7, 5.7, 5.7, 5.4], "600 K": [4.8, 4.8, 4.8, 4.5], "900 K": [4.3, 4.3, 4.3, 4.2]}, "highest_power_factor_over_relaxation_time_1e10_W_per_m_K2_s": {"300 K": 7.5, "600 K": 9.5, "900 K": 10}, "doping_at_that_power_factor_per_cm3": {"300 K": 6e+20, "600 K": 1e+21, "900 K": 1e+21}, "seebeck_coefficient_at_that_power_factor_microvolt_per_K": {"300 K": 176, "600 K": 193, "900 K": 231}, "gap_of_these_bands_eV": 3.43}, "structure": {"cell": {"a": 7.821, "b": 12.28, "c": 10.34}, "sites": [["Ba", "4b", 0, 0.0735, 0.25], ["Ba", "4b", 0, 0.6304, 0.25], ["Nb", "8c", 0.2284, 0.3617, 0.0722], ["Nb", "8c", 0.2318, 0.1431, 0.9228], ["O", "4a", 0.1979, 0, 0], ["O", "4a", 0.8089, 0, 0], ["O", "8c", -0.0003, 0.3799, 0.4649], ["O", "8c", -0.0021, 0.1589, 0.6146], ["O", "8c", 0.2197, 0.201, 0.3914], ["O", "8c", 0.2147, 0.4189, 0.25], ["O", "8c", 0.2191, 0.2035, 0.1078]], "relaxed_in": "r²SCAN", "starting_structure": "a measured one from the Crystallography Open Database"}, "ground_state": {"method": "r²SCAN", "program": "dft", "energy_above_hull_meV_per_atom": 7, "magnetic_order": "none"}, "notes_on_the_results": {"notes": ["The holes are so heavy that they may hop rather than move in bands, which the calculation assumes.", "The bands have a gap of 3.43 eV, against a gap of 3.45 eV without spin–orbit coupling.", "Within 0.3 eV of their top, the valence bands have maxima at Γ (one valley), at the zone-boundary point k = (0, 1, 0.5) (one valley, 0.06 eV lower) and at the zone-boundary point k = (0, 0, 0.5) (one valley, shared by 3 bands of one spin, 0.16 eV lower). Here k is in the reciprocal axes of the conventional cell. Valleys with a barrier of under 15 meV between them count as one. Where the coupling parts the spins, a valley that is named for a point may lie beside it. Where two bands cross, the interpolation can make the crossing look like a valley.", "The sums count the calculated bands' states within 1.2 eV of the band edges, with BoltzTraP2's limit on the Fermi function's argument (fd._FD_XMAX) set to 60. For the second set, our script finds the mean squared velocity at each energy in bins of 0.005 meV, on up to eight randomly shifted k-meshes.", "BoltzTraP2 interpolated the bands from 427 k-points that symmetry leaves distinct, and misses further points near the edges by about 1 meV. The crystal's lattice planes lie up to 10.3 Å apart, so each k-point near a band edge was put on a line of 12 across the zone, at right angles to those planes. As a check, the sums were repeated with lines of half as many, and with a Fourier series that is smoother from one line to the next, each time with other random shifts. That changes the given tables of Seebeck coefficients and conductivities by 5% or less, with a coefficient's size taken as at least 86 μV/K and at most 500.", "The highest power factor is sought among the dopings of 10¹⁷ to 10²¹ per cm³ that give the coefficient the carriers' own sign, and leave the Fermi level within 0.5 eV of the gap. At 600 and 900 K it is still rising at one of those limits.", "The remaining notes are on the crystal's structure and ground state.", "The crystal lies 7 meV per atom above another structure of this formula, a measured one (COD 1534920) in space group P2_1/c."]}, "run_times": {"this_property": ["r²SCAN+SOC single point with band energies, 4 runs (36 atoms, 24 k-points): from 60 s (bands at 24 k-points) to 3.6 min (bands at 115 k-points) on 16 vCPUs (AMD EPYC), summing to 9.6 min.", "r²SCAN+SOC single point with band energies, 2 runs (36 atoms, 24 k-points, bands at 94 k-points): 6.1 to 6.8 min each on 16 vCPUs (Intel Xeon).", "BoltzTraP2, band interpolation and Boltzmann transport, 3 runs (36 atoms, 72 bands): from 41 s (427 irreducible k-points) to 44 s (314 irreducible k-points) on 4 vCPUs (AMD EPYC), summing to 2.1 min.", "BoltzTraP2, band interpolation and search for valleys (36 atoms, 72 bands, 245 irreducible k-points): 3 s on 4 vCPUs (Intel Xeon).", "Together these used 6.1 vCPU-hours."]}}